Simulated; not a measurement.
{"formula": "Ca2AlNbO6", "space_group": "P2_1/c", "property": "quasiparticle band gap", "method": {"name": "G₀W₀ from r²SCAN, without phonons or spin–orbit coupling, but for the values that name the coupling", "program": "dft", "known_error": "In our tests on 47 oxides of early transition metals, G₀W₀ from r²SCAN was nearly always too wide: by 0.3 eV on average against ten band gaps, and by 1.2 against 37 edges of absorption. With Ti, V or Cr that is probably partly because our basis is incomplete."}, "notes": ["For the gap with spin–orbit coupling, each band edge is moved as the coupling moves it in r²SCAN.", "Excitons absorb light below this gap: by some tens of meV in a covalent semiconductor, by up to several tenths of an eV in an oxide, and by 1 to 4 eV where molecular ions or separate groups, such as NO₂⁻ or VO₄³⁻, hold them.", "The DFT code gives the quasiparticle levels, and our own scripts extrapolate them in plane waves and k-points and interpolate them onto a denser mesh of k-points.", "Coordinates of k are in the reciprocal axes of the conventional cell."], "caution": "Some of these results are doubtful; see the notes after them.", "structure": {"cell": {"a": 5.36, "b": 5.425, "c": 9.297, "beta": 125.07}, "sites": [["Ca", "4e", 0.2413, 0.0369, 0.749], ["Al", "2a", 0, 0, 0], ["Nb", "2d", 0.5, 0, 0.5], ["O", "4e", 0.1698, 0.2171, 0.4625], ["O", "4e", 0.2449, 0.7085, 0.462], ["O", "4e", 0.3172, 0.0164, 0.245]], "relaxed_in": "r²SCAN", "starting_structure": "a calculated one from the Open Quantum Materials Database"}, "values": {"band_gap_eV": 5.73, "gap_type": "indirect, but nearly direct", "valence_top_at": "zone-boundary point k = (0.5, 0.5, −0.5)", "conduction_bottom_at": "Γ", "least_direct_gap_eV": 5.79, "least_direct_gap_at": "Γ", "numerical_error_eV": 0.07, "quasiparticle_weight_at_valence_top": 0.76, "quasiparticle_weight_at_conduction_bottom": 0.8, "gap_between_the_same_states_in_r²SCAN_eV": 4.03, "gap_between_the_same_states_with_bare_exchange_eV": 14.7, "band_gap_with_spin_orbit_eV": 5.72, "least_direct_gap_with_spin_orbit_eV": 5.77}, "ground_state": {"method": "r²SCAN", "program": "dft", "energy_above_hull_meV_per_atom": 0, "band_gap_eV": 4.03, "magnetic_order": "none"}, "notes_on_the_results": {"notes": ["Other k-points, in another valley or along a flat band, lie so near an edge in energy that whether the gap is direct is too close to tell. Taken at face value, the valence band is 0.01 eV lower at a point near k = (0.37, 0.31, −0.41) than at the zone-boundary point k = (0.5, 0.5, −0.5).", "On 32 k-points, with the screening and the empty bands cut off at 100 eV, G₀W₀'s gap is an unconverged 5.52 eV. Extrapolating the mesh, from 16 and 32 points, changes that by 0.00 eV. Extrapolating the basis, by runs with harder PAW files and cutoffs of up to 260 eV on a coarser mesh, and by a remainder that is fitted to higher cutoffs in small cells, changes it by +0.21 eV. The numerical error is about ±0.07 eV, mostly from the basis.", "Spin–orbit coupling changes r²SCAN's gap by under 0.02 eV."]}, "run_times": {"this_property": ["G₀W₀@r²SCAN quasiparticle energies with their ground state, 4 runs (20 atoms): from 13 s (2 k-points, 574 bands, 100 eV screening cutoff) to 51 s (16 k-points, 574 bands, 100 eV screening cutoff) on 4 vCPUs (AMD EPYC), summing to 1.9 min.", "G₀W₀@r²SCAN quasiparticle energies with their ground state, 2 runs (20 atoms): 28 s (2 k-points, 2,186 bands, 260 eV screening cutoff) and 38 s (32 k-points, 574 bands, 100 eV screening cutoff) on 16 vCPUs (AMD EPYC).", "r²SCAN single point with band energies, 2 runs (20 atoms, 36 k-points): 9 s (bands at 2 k-points) and 16 s (bands at 10 k-points) on 4 vCPUs (AMD EPYC).", "r²SCAN+SOC single point with band energies (20 atoms, 36 k-points, with a search for the band edges over many further k-points): 15 s on 16 vCPUs (AMD EPYC).", "Together these used 31 vCPU-minutes."]}}